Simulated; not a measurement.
{"property": "migration barrier of a dopant or an impurity", "host": "HfSiO4", "host_structure": "zircon-type", "guest": "Co", "defect": "interstitial Co", "charge": 0, "unpaired_electrons": 1, "choice_of_charge": "A rough first look in r²SCAN tried the charges +3, +2, +1 and 0. This one was taken as the lowest of those over part of the gap. It needn't be the stable one at a given Fermi level.", "definition": "The highest point of the lowest path that was found on which the guest can travel without end in at least one direction, counted from the defect's lowest form (a form is a relaxed local minimum), at a fixed charge and spin. As for diffusion in equilibrium, the path needn't pass through that form, though a guest that starts there has to get out of it first. The guest may take a host atom's site while that atom stays beside it (within 3.3 Å for the lowest form, unless the path has a lower one, and about 4.7 Å on the way, or 0.3 Å more in the larger cell). It leaves out the energy to form the defect, and any trapping at others.", "method": "Plane-wave PAW DFT in our DFT code, on the host's r²SCAN lattice, with the supercell fixed and all atoms free. Forms were relaxed from many starts and joined by climbing-image elastic bands, in r²SCAN at 420 eV, in 96 sites with one mean-value k-point. The search then went on from its low forms and hops in 324 sites with the Γ point. In all it took 65 relaxations and 36 bands in r²SCAN. r²SCAN's barrier is from single points on the deciding structures, at 520 eV with one mean-value k-point. HSE06's adds to each of those the change from r²SCAN to HSE06 in the 96-site cell, where both relaxed the forms and the bands. HSE06 had no search of its own. The number of unpaired electrons was held, and a path on which it changes could be lower. There is no zero-point, thermal, spin–orbit or added dispersion term.", "known_errors": "Against measured barriers of interstitials, r²SCAN missed 13 in covalent semiconductors, mostly silicon, by 0.11 eV on average (at worst 0.75 too low); 5 of H, Li and He in TiO₂, SnO₂ and In₂O₃ by 0.42 eV on average (at worst 1.15 too low); and 10 loosely measured ones, most in nitrides, by 0.43 eV on average (at worst 1.15 too low). HSE06 did about as well. None was of a halogen or in HfO₂, ZrO₂ or Al₂O₃, and a measured barrier can include trapping or be along a harder direction. The search can miss a lower form or path. A second one, with other random starts and twice the effort, moved 3 of 97 barriers by over 0.1 eV. VASP, on the same structures, came within 0.02 eV of 18 r²SCAN barriers of closed-shell defects in hosts with a gap, on average, and 0.11 at worst.", "migration_barrier_eV": {"r2SCAN": 0.53, "HSE06": 0.54}, "r2SCAN_barrier_is_for_travel": "along [0 0 1]", "directions": {"about": "These are r²SCAN's as relaxed, and those by extent count from form A. Directions and planes are in the conventional cell, and stand for their equivalents, which together may span more dimensions than one path does. All but the lowest had a lighter search, and so are upper bounds.", "r2SCAN_barriers_by_extent_of_travel_eV": {"along [0 0 1]": 0.53, "in all three dimensions": 2.18}}, "path": {"about": "Structures and energies here are r²SCAN's as relaxed, before the final single points, and energies count from form A. A letter stands for all of a form's copies by symmetry, and a hop may be taken either way. Up to five of the lowest forms are listed, with those on the path. Other atoms than those named may lie well off their sites.", "forms": {"A": {"r2SCAN_energy_eV": 0.0, "is": "Co between the sites. Nearest to the guest are 5 O at 1.90 to 2.31 Å and 1 Si at 2.21 Å."}, "B": {"r2SCAN_energy_eV": 0.33, "is": "Co between the sites. Nearest to the guest are 4 O at 1.97 to 2.11 Å, 1 O at 2.34 Å and 1 Hf at 2.41 Å."}}, "hops": [{"hop": 1, "between": ["A", "A"], "largest_moves": "Co by 1.3 Å", "r2SCAN_energies_along_it_eV": [0.0, 0.24, 0.35, 0.53, 0.18, 0.0], "is_the_highest": true, "its_moments_or_occupations_change_on_the_way": true}, {"hop": 2, "between": ["A", "A"], "largest_moves": "Co by 0.5 Å", "r2SCAN_energies_along_it_eV": [0.0, 0.09, 0.4, 0.1, 0.0]}], "a_sequence_of_hops_that_repeats": [1, 2], "at_the_highest_saddle": "Nearest to the guest are 4 O at 1.89 to 2.15 Å."}, "r2SCAN_as_relaxed_by_sites_in_the_supercell_eV": {"96": 0.53, "324": 0.53, "96, for the larger cell's form and saddle": 0.53}, "structures": {"about": "The cells are the host's r²SCAN ones. The atoms are those within 4.5 Å of the guest, in Å from it, as r²SCAN relaxed them. The saddle needn't lie beside the lowest form.", "space_group": "I4_1/amd (141)", "conventional_cell_ang": [[6.582, 0.0, 0.0], [0.0, 6.582, 0.0], [0.0, 0.0, 5.971]], "supercell_ang": [[-9.872, 9.872, 8.957], [9.872, -9.872, 8.957], [9.872, 9.872, -8.957]], "lowest_form": ["Co 0.00 0.00 0.00", "O 1.86 -0.30 0.28", "O -1.90 -0.33 -0.47", "O -0.61 1.82 1.02", "O 0.24 1.74 -1.30", "Si 1.34 -1.50 -0.91", "O -0.62 -1.50 1.65", "Hf 1.57 1.83 0.67", "Si -1.87 -1.59 0.60", "Hf -1.87 1.82 -0.92", "O 0.24 -1.80 -2.14", "O 1.49 0.57 2.55", "Hf 1.53 -1.52 2.10", "O 1.46 -2.73 0.19", "Si 1.48 1.75 -2.38", "Si -1.84 1.78 2.09", "O -1.86 -2.77 -0.50", "O -1.82 0.54 -2.80", "Hf -1.83 -1.56 -2.45", "O 2.69 1.80 -1.30", "O 2.62 -1.50 -1.97", "O -3.04 1.77 1.01", "O -1.83 0.56 3.15", "O 1.45 0.54 -3.45", "O -3.05 -1.57 1.68", "O 1.47 3.88 0.20", "O 3.61 1.81 1.03", "O 1.50 3.01 2.54", "O 0.25 -1.51 4.00", "O 3.59 -1.58 1.73", "Si 1.48 1.78 3.61", "O -1.84 3.86 -0.48", "Hf -1.82 -1.52 3.59", "Hf 1.46 -1.56 -3.89", "O -1.83 2.98 -2.81", "O -3.92 1.77 -1.32"], "highest_saddle": ["Co 0.00 0.00 0.00", "O -0.02 -1.79 -0.61", "O 1.51 0.78 1.11", "O 0.17 1.86 -1.03", "O -1.99 0.68 0.41", "Si 1.32 -1.38 -1.49", "Si 1.46 1.99 -0.01", "O -0.72 -1.44 1.87", "Hf 1.42 -1.42 1.51", "Hf -2.04 -1.50 -0.04", "O -2.00 -0.20 -1.94", "O 1.37 -0.18 -2.62", "O 2.56 -1.48 -0.42", "Si -1.94 1.91 1.48", "Hf -1.97 1.89 -1.52", "O -0.71 1.89 2.53", "O 2.61 1.96 -1.12", "O 1.39 3.18 1.07", "O 1.36 -0.19 3.39", "O -1.93 3.10 0.39", "Si -1.93 -1.42 2.96", "Hf 1.37 1.92 3.00", "Hf 1.37 1.89 -3.03", "Si -1.98 -1.42 -3.01", "O 1.37 -3.49 1.10", "O -2.10 -2.66 -1.97", "O 1.42 -2.59 -2.61", "O -0.72 1.88 -3.39", "O -3.17 -1.44 1.90", "O -1.99 -3.54 0.39", "O 3.47 -1.39 1.90", "O -4.09 -1.39 -0.43", "O -0.74 -1.42 -4.06", "O -1.93 -0.19 4.03", "O -3.15 1.91 2.56"]}, "warnings_in_any_run_including_those_set_aside": {"cutoff_below_recommended": "The cutoff of 420 eV is below the recommended 500 eV.", "changed_orbitals": "An atom's p, d or f electrons moved to other orbitals or atoms between two SCF runs.", "changed_spin": "The magnetic moment of an atom or the cell changed by 0.4 Bohr magnetons between two SCF runs.", "lost_moment": "An atom or the cell lost its initial magnetic moment.", "neb_electronic_states": "The barrier may be based on energies from two different electronic states.", "barrier_in_doubt": "The path is highest at an end point, so it has no barrier, to the accuracy of force_tolerance."}, "run_times": ["a first look at one charge, with several r²SCAN relaxations side by side, in our DFT code (97 atoms): 934 s on 16 vCPUs (AMD EPYC).", "a stretch of the search, which is many r²SCAN relaxations and elastic bands, in our DFT code, 3 runs (97 atoms): 1,699 to 6,839 s each on 16 vCPUs (AMD EPYC).", "r²SCAN single point, in our DFT code, 2 runs (97 atoms): 26 to 42 s each on 16 vCPUs (AMD EPYC).", "a stretch of the search, which is many r²SCAN relaxations and elastic bands, in our DFT code, 2 runs (325 atoms): 1,861 to 7,336 s each on 32 vCPUs (AMD EPYC).", "r²SCAN single point, at the higher cutoff and on the finer mesh, in our DFT code, 3 runs (325 atoms): 322 to 570 s each on 16 vCPUs (AMD EPYC).", "relaxations in r²SCAN and then in HSE06, in our DFT code (97 atoms): 374 s on 16 vCPUs (AMD EPYC).", "elastic bands in r²SCAN and then in HSE06, with their ends' relaxations, in our DFT code, 2 runs (97 atoms): 1,909 to 2,312 s each on 16 vCPUs (AMD EPYC).", "HSE06 single point, in our DFT code (97 atoms): 215 s on 16 vCPUs (AMD EPYC)."]}